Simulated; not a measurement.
{"material": "amorphous Al₉₁Si₉ oxide", "family": "amorphous high-κ oxides", "design": {"base": "Al", "second": "Si", "second_percent": 9, "third": null, "third_percent": 0, "fourth": null, "fourth_percent": 0, "nitrogen": 0}, "nominal_atomic_percent": {"Al": 35.76, "O": 60.71, "Si": 3.54}, "method": "One cell of this glass, which learned potentials quenched from the melt and DFT then relaxed. One cell's values scatter about the glass's. Springs kept the hot anions from pairing. So fast a quench leaves more disorder than a real glass has, and the composition may really crystallise or unmix. VASP then calculated the cells in r²SCAN+rVV10 at one k-point, without spin. A cell counts as relaxed if no force is over 0.15 eV/Å. A learned potential proposes how the ions follow a strain or a field, and directions in which it slides are pinned. That can leave one cell's modulus a fifth too high. The moduli are Voigt's averages, an upper bound. Neighbours are counted within 1.32 times the cation's usual distance to its three nearest anions, and their means are over the cations. The mean bond length averages each kind of bond's median. The formation energy is from the elements' crystals and molecules, whose runs had their own cutoff and k-meshes, with no correction. The electrons' responses are plain r²SCAN's. The spectrum is of independent electrons on a finer mesh, with the empty bands raised by HSE06's shift. Tauc's line is fitted where α is 30,000 to 200,000 per cm, and no gap is given where it ends well below the cells' lowest transitions. The index is at 633 nm, from ε∞ in a finite field, with that spectrum's dispersion.", "check_against_measurements": {"summary": "Against measurements on dense films and bulk glasses of oxides and oxynitrides, this method's mean error, and its root-mean-square error in a change, were: density 1% low and 5% (45 cases); Young's modulus 18% low and 21% (29 cases); index 1% high and 3% (34 cases); dielectric constant κ 3% low and 37% (76 cases); Tauc gap 13% low and 23% (31 cases, and 1 with no value). Over amorphous materials of all sorts, they were 1% high and 2% for 50 bond lengths, and 1% high and 13% for 53 coordination numbers. No formation energy or thermal conductivity was compared.", "properties": {"density": {"bar": "met", "least_change_taken_as_resolved": "12%"}, "Young's modulus": {"bar": "missed, with an error in a change of 21% (23% among films), against a bar of 11% and 64% for predicting no change", "least_change_taken_as_resolved": "26%"}, "refractive index": {"bar": "missed, with an error in a change of 4.1% among films, against a bar of 3.5% and 19% for predicting no change", "least_change_taken_as_resolved": "7%"}, "dielectric constant κ": {"bar": "missed, with an error in a change of 37% (45% among films), against a bar of 15% and 90% for predicting no change", "least_change_taken_as_resolved": "57%"}, "Tauc gap": {"bar": "missed, with an error in a change of 23%, against a bar of 9% and 39% for predicting no change", "least_change_taken_as_resolved": "26%"}, "mean bond length": {"bar": "missed, with an error in a change of 2.7% among films, against a bar of 2% and 22% for predicting no change", "least_change_taken_as_resolved": "4%"}, "mean coordination number": {"bar": "missed, with an error in a change of 13% (15% among films), against a bar of 10% and 69% for predicting no change", "least_change_taken_as_resolved": "17%"}}}, "atoms_in_the_cell": {"Al": 36, "O": 62, "Si": 4}, "density_g_per_cm3": 3.129, "youngs_modulus_gpa": 165.056, "mean_coordination": 4.525, "mean_bond_length_angstrom": 1.792, "formation_energy_ev_per_atom": -3.189, "static_dielectric_constant": 7.904, "refractive_index": 1.666, "tauc_gap_ev": 5.715, "bulk_modulus_gpa": 121.483, "shear_modulus_gpa": 64.801, "electronic_dielectric_constant": 2.737, "hse06_gap_between_levels_at_gamma_ev": 5.417, "failures": [], "structure_from_the_learned_potential": {"cubic_cell_side_angstrom": 10.329, "positions_angstrom": {"Al": [[10.069, 5.765, 7.885], [8.183, 1.227, 8.835], [1.771, 10.265, 2.478], [0.35, 2.703, 4.084], [1.729, 6.377, 10.081], [8.101, 4.166, 8.746], [1.349, 7.549, 6.907], [2.879, 3.359, 0.004], [5.495, 10.104, 8.782], [2.682, 0.298, 7.537], [2.993, 8.979, 4.957], [3.447, 2.501, 2.973], [3.551, 8.697, 9.921], [4.406, 10.072, 1.698], [0.585, 0.212, 5.322], [8.56, 9.432, 0.297], [1.008, 2.728, 7.097], [9.99, 6.136, 4.542], [9.51, 1.172, 1.599], [2.602, 5.149, 3.754], [7.988, 0.712, 5.73], [4.647, 6.496, 1.425], [6.605, 6.37, 4.32], [5.552, 4.089, 2.017], [9.476, 9.109, 7.757], [1.871, 7.429, 2.511], [5.197, 4.984, 9.107], [1.068, 0.482, 9.644], [6.025, 3.046, 5.006], [5.219, 2.429, 8.142], [7.601, 6.632, 6.85], [8.682, 8.896, 3.536], [0.239, 3.64, 9.732], [4.549, 7.249, 7.062], [8.334, 4.152, 5.535], [9.445, 6.676, 1.564]], "O": [[5.043, 2.952, 3.578], [4.196, 5.526, 7.587], [2.444, 0.092, 5.771], [9.698, 2.983, 0.842], [3.72, 5.156, 5.086], [8.284, 6.433, 5.15], [5.232, 5.113, 0.515], [9.032, 5.132, 2.219], [9.166, 2.399, 3.017], [9.155, 10.038, 4.818], [0.784, 7.104, 1.089], [0.151, 1.968, 5.734], [7.111, 3.4, 1.658], [5.041, 3.228, 6.471], [5.731, 5.815, 2.824], [4.537, 8.781, 4.302], [1.249, 6.211, 3.754], [1.561, 2.255, 9.983], [0.752, 0.378, 1.108], [3.223, 6.243, 2.442], [6.428, 3.808, 8.646], [2.988, 7.764, 6.28], [4.676, 8.527, 8.301], [9.043, 2.698, 8.662], [1.675, 4.673, 0.051], [7.018, 8.254, 3.835], [9.325, 5.174, 9.566], [2.949, 8.921, 1.484], [8.87, 9.801, 2.059], [2.536, 3.322, 6.53], [0.583, 4.151, 7.983], [8.373, 0.874, 0.208], [7.067, 9.123, 9.43], [2.31, 9.617, 9.022], [3.864, 3.286, 1.474], [5.858, 10.234, 2.59], [3.301, 0.828, 2.587], [8.37, 4.969, 7.158], [2.029, 3.431, 3.56], [4.279, 0.881, 7.833], [6.419, 0.158, 5.188], [9.923, 9.602, 9.39], [6.797, 4.594, 4.786], [8.26, 7.57, 0.533], [6.472, 1.245, 8.57], [7.632, 2.453, 5.631], [1.765, 8.839, 3.669], [6.506, 6.46, 8.865], [0.359, 6.309, 6.213], [0.499, 9.08, 6.606], [6.013, 6.969, 6.091], [8.513, 0.217, 7.354], [4.06, 3.455, 9.051], [9.859, 4.277, 4.689], [0.883, 0.954, 3.652], [8.813, 7.491, 7.747], [9.544, 7.439, 3.191], [3.377, 6.944, 10.17], [5.623, 7.803, 0.778], [4.602, 10.161, 10.315], [1.084, 6.875, 8.525], [1.174, 1.151, 7.889]], "Si": [[5.938, 9.497, 4.008], [8.66, 3.608, 1.939], [6.791, 7.6, 10.013], [3.76, 4.317, 6.453]]}}, "structure_relaxed_by_dft": {"cubic_cell_side_angstrom": 10.328, "positions_angstrom": {"Al": [[10.061, 5.763, 7.877], [8.18, 1.23, 8.842], [1.775, 10.262, 2.472], [0.352, 2.705, 4.083], [1.728, 6.378, 10.078], [8.091, 4.169, 8.742], [1.346, 7.549, 6.91], [2.865, 3.357, 0.005], [5.497, 10.107, 8.778], [2.681, 0.296, 7.532], [2.988, 8.966, 4.959], [3.443, 2.497, 2.974], [3.555, 8.694, 9.913], [4.411, 10.07, 1.693], [0.589, 0.214, 5.319], [8.565, 9.432, 0.301], [1.007, 2.731, 7.091], [9.996, 6.134, 4.538], [9.515, 1.168, 1.609], [2.609, 5.148, 3.746], [7.998, 0.727, 5.731], [4.658, 6.494, 1.427], [6.596, 6.367, 4.32], [5.543, 4.084, 2.02], [9.465, 9.111, 7.754], [1.878, 7.428, 2.507], [5.19, 4.982, 9.11], [1.063, 0.477, 9.637], [6.021, 3.041, 5.011], [5.214, 2.428, 8.144], [7.595, 6.628, 6.847], [8.686, 8.895, 3.539], [0.228, 3.638, 9.726], [4.549, 7.247, 7.059], [8.327, 4.173, 5.522], [9.444, 6.676, 1.567]], "O": [[5.037, 2.95, 3.582], [4.199, 5.526, 7.588], [2.443, 0.087, 5.766], [9.706, 2.984, 0.851], [3.726, 5.164, 5.078], [8.281, 6.404, 5.144], [5.238, 5.11, 0.518], [9.022, 5.135, 2.216], [9.163, 2.394, 3.021], [9.157, 10.033, 4.824], [0.786, 7.1, 1.091], [0.149, 1.966, 5.732], [7.103, 3.393, 1.668], [5.035, 3.226, 6.472], [5.732, 5.818, 2.824], [4.539, 8.781, 4.318], [1.256, 6.211, 3.752], [1.551, 2.25, 9.979], [0.756, 0.369, 1.104], [3.225, 6.239, 2.431], [6.422, 3.808, 8.641], [2.984, 7.757, 6.286], [4.687, 8.526, 8.293], [9.04, 2.704, 8.678], [1.667, 4.673, 0.045], [7.026, 8.251, 3.848], [9.316, 5.175, 9.561], [2.958, 8.911, 1.486], [8.873, 9.797, 2.065], [2.529, 3.333, 6.521], [0.577, 4.153, 7.976], [8.38, 0.876, 0.213], [7.071, 9.126, 9.427], [2.311, 9.612, 9.015], [3.848, 3.296, 1.478], [5.864, 10.221, 2.586], [3.307, 0.826, 2.578], [8.368, 4.971, 7.159], [2.026, 3.431, 3.562], [4.278, 0.88, 7.828], [6.428, 0.166, 5.187], [9.92, 9.601, 9.383], [6.773, 4.594, 4.797], [8.268, 7.572, 0.529], [6.47, 1.251, 8.583], [7.634, 2.463, 5.63], [1.768, 8.837, 3.666], [6.507, 6.452, 8.859], [0.355, 6.314, 6.21], [0.493, 9.081, 6.606], [6.012, 6.973, 6.089], [8.505, 0.223, 7.356], [4.053, 3.453, 9.055], [9.859, 4.275, 4.681], [0.884, 0.952, 3.647], [8.806, 7.494, 7.739], [9.547, 7.436, 3.198], [3.379, 6.939, 10.156], [5.626, 7.8, 0.775], [4.603, 10.154, 10.309], [1.079, 6.87, 8.523], [1.178, 1.152, 7.881]], "Si": [[5.942, 9.494, 4.012], [8.656, 3.606, 1.942], [6.797, 7.597, 10.006], [3.761, 4.322, 6.448]]}}, "run_times": ["melt and quench on the learned potential PET-MAD-S 1.6 (with VASP's single points, to correct its pressure), 6 runs (99 to 102 atoms): 5,283 to 7,179 s each on 4 vCPUs (AMD EPYC).", "r²SCAN+rVV10 relaxation in VASP, 6 runs (99 to 102 atoms): 193 to 382 s each on 16 vCPUs (AMD EPYC, Intel Xeon).", "r²SCAN response to a field in VASP, 4 runs (99 to 102 atoms): 445 to 896 s each on 16 vCPUs (AMD EPYC).", "r²SCAN+rVV10 force constants in VASP, 4 runs (99 to 102 atoms): 248 to 572 s each on 16 vCPUs (AMD EPYC).", "r²SCAN+rVV10 elastic constants in VASP, 6 runs (99 to 102 atoms): 466 to 923 s each on 16 vCPUs (AMD EPYC, Intel Xeon).", "HSE06 levels in VASP, 4 runs (99 to 102 atoms): 70 to 307 s each on 16 vCPUs (AMD EPYC, Intel Xeon).", "r²SCAN optical spectrum in VASP, 4 runs (99 to 102 atoms): 223 to 853 s each on 16 vCPUs (AMD EPYC, Intel Xeon)."]}